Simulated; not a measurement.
{"material": "ZrPt₃ on 4H-SiC(000-1)", "family": "contacts to silicon carbide", "design": {"semiconductor": "4H-SiC", "face": "(000-1)", "contact": "ZrPt3"}, "name": "ZrPt₃ on 4H-SiC(000-1)", "semiconductor": "4H-SiC", "semiconductor_face": "(000-1)", "contact": "ZrPt3", "contact_structure": "relaxed from COD 1522858", "contact_space_group": "Pm-3m", "spin": "none, so any magnetic order is left out", "terminating_element": null, "segregated_element": null, "method": "Periodic cells of alternating semiconductor and contact, each with two interfaces and its own orientation of the contact, which takes the strain. The learned potential PET-MAD chose each cell's endings and arrangement. Our DFT code then relaxed all but the semiconductor's middle in r²SCAN (PAW, 480 eV). A barrier joins r²SCAN's Fermi level to the bulk's HSE06 band edges through the electrostatic potential in that middle, with spin–orbit coupling in the valence edge. It is the named face's, and the interface energy is the mean of that face's and the opposite one's. The interface energy is against the bulk semiconductor and the strained contact, whose strain energy is the learned potential's, at the chemical potentials given, which are in the middle of any range that is left free, and against the pure element for any added atoms. That with no reservoir has each cell at the potentials that favour it least, of those that the two crystals allow. A relaxation has settled once its forces are under 0.12 eV/Å and the next step promises under 0.03 eV, or once they are under 0.35 eV/Å and two steps have gained under 0.03 eV.", "check_against_measurements": {"summary": "This method failed its comparison with measurements on such contacts. Against 8 published barriers of cleanly laid or reacted contacts on bare 6H-SiC, it was 0.39 eV off (root mean square), and 0.18 eV too high on average. Seven more, on oxygen-covered 3C-SiC, were 0.71 eV too low. Over all 15, the difference between two contacts was 0.51 eV off, which is worse than the 0.41 eV of predicting none, and had the right sign in only 12 of 23 pairs that differ by 0.2 eV or more. Most compounds, and interface energies, are unchecked. The calculated gaps are 0.11 to 0.14 eV under the measured ones in Hara's thesis (Kyoto University). So these values are this method's, and aren't known to be a real contact's.", "properties": {}}, "notes": ["on this polar face the barrier is rough, as the potential's slope in the semiconductor's middle is followed in a straight line to the face", "every interface is clean and at 0 K; the search lets the outer 3 to 4 Å of each crystal mix, which for a reactive metal can take up most or all of the contact, as that may be only 11 Å thick", "the search is short and can miss the lowest arrangement, and the barriers have no image lowering or band bending", "the k-mesh is shifted to leave out the zone's centre, so states at a band's very edge aren't sampled; a negative barrier means that the Fermi level lies in the band, and its size is rough", "VASP supplied the band edges' small steps from the k-mesh to the true extrema, and the spin–orbit shift", "the search could add or remove outer atoms, so the element that meets the contact needn't be the one that usually ends this face"], "caution": "Some of these results are doubtful; see the notes after them.", "electron_barrier_eV": 1.01, "hole_barrier_eV": 2.13, "hse06_band_gap_eV": 3.14, "interface_energy_J_per_m2": 1.27, "interface_energy_with_no_reservoir_J_per_m2": 2.19, "values_are": "means over the cells", "cells_without_a_result": 0, "barrier_standard_error_eV": 0.19, "barrier_standard_error_is": "from the 0.27 eV by which such a contact's cells usually scatter", "chemical_potentials_against_the_elements_eV": {"Si": -0.36, "C": -0.36, "Zr": -2.22, "Pt": -0.74}, "cells": [{"contact_face": "(110)", "contact_strains_percent": [2.0, -6.3], "area_angstrom2": 65.5, "formula": "C64Pt42Si72Zr12", "electron_barrier_eV": 1.01, "hole_barrier_eV": 2.13, "interface_energy_J_per_m2": 1.41, "rough_electron_barrier_at_the_opposite_face_eV": 2.16, "k_mesh": [6, 2, 1], "largest_force_eV_per_angstrom": 0.046, "relaxation_settled": true, "thickest_mixed_layer_angstrom": 0.0, "contact_atoms": 54, "contact_atoms_over_3.6_angstrom_from_the_semiconductors": 36, "structure_from_the_learned_potential": {"lattice_angstrom": [[4.614, 2.664, 0.0], [-6.152, 10.655, 0.0], [0.535, -4.348, 35.595]], "species": ["Pt", "Pt", "Pt", "Pt", "Pt", "Pt", "Pt", "Pt", "Pt", "Zr", "Zr", "Zr", "Pt", "Pt", "Pt", "Pt", "Pt", "Pt", "Si", "Si", "Si", "Si", "Si", "Si", "Si", "Si", "C", "C", "C", "C", "C", "C", "C", "C", "Si", "Si", "Si", "Si", "Si", "Si", "Si", "Si", "C", "C", "C", "C", "C", "C", "C", "C", "Si", "Si", "Si", "Si", "Si", "Si", "Si", "Si", "C", "C", "C", "C", "C", "C", "C", "C", "Si", "Si", "Si", "Si", "Si", "Si", "Si", "Si", "C", "C", "C", "C", "C", "C", "C", "C", "Si", "Si", "Si", "Si", "Si", "Si", "Si", "Si", "C", "C", "C", "C", "C", "C", "C", "C", "Si", "Si", "Si", "Si", "Si", "Si", "Si", "Si", "C", "C", "C", "C", "C", "C", "C", "C", "Si", "Si", "Si", "Si", "Si", "Si", "Si", "Si", "C", "C", "C", "C", "C", "C", "C", "C", "Si", "Si", "Si", "Si", "Si", "Si", "Si", "Si", "C", "C", "C", "C", "C", "C", "C", "C", "Si", "Si", "Si", "Si", "Si", "Si", "Si", "Si", "Pt", "Pt", "Pt", "Pt", "Pt", "Pt", "Zr", "Zr", "Pt", "Zr", "Pt", "Pt", "Pt", "Pt", "Pt", "Pt", "Pt", "Pt", "Pt", "Pt", "Pt", "Zr", "Zr", "Zr", "Pt", "Pt", "Pt", "Pt", "Pt", "Pt", "Pt", "Pt", "Pt", "Zr", "Zr", "Zr"], "cartesian_positions_angstrom": [[-2.616, 4.692, -15.534], [-0.316, 6.007, -15.53], [-4.665, 8.245, -15.508], [1.736, 2.446, -15.501], [-0.55, 1.114, -15.481], [-2.38, 9.578, -15.473], [1.905, 4.929, -14.111], [-0.226, 8.437, -14.101], [-2.232, 12.002, -14.043], [-2.509, 7.095, -13.885], [-0.42, 3.591, -13.869], [-4.546, 10.679, -13.818], [1.726, 2.496, -12.681], [-0.258, 5.974, -12.676], [-4.647, 8.203, -12.674], [-2.685, 4.73, -12.669], [3.962, 3.786, -12.51], [-2.277, 9.566, -12.499], [-0.025, 5.368, -10.444], [-3.031, 5.307, -10.44], [-1.486, 2.584, -10.45], [-1.579, 8.089, -10.44], [-0.031, 0.072, -10.42], [-3.033, 10.588, -10.418], [1.553, 2.65, -10.393], [-4.588, 8.031, -10.382], [0.016, 8.882, -9.815], [-0.005, 3.563, -9.814], [-1.547, 11.579, -9.798], [1.567, 6.179, -9.796], [-4.589, 11.513, -9.786], [-1.551, 6.274, -9.778], [3.058, 3.54, -9.674], [-3.084, 8.881, -9.649], [0.006, 8.879, -7.899], [-0.006, 3.559, -7.902], [1.547, 6.205, -7.897], [-1.543, 11.557, -7.885], [-1.544, 6.237, -7.889], [-4.607, 11.533, -7.881], [3.07, 3.553, -7.826], [-3.076, 8.88, -7.812], [-1.54, 4.448, -7.271], [0.006, 7.105, -7.27], [0.007, 1.783, -7.257], [-1.525, 9.776, -7.251], [1.525, 4.442, -7.244], [-3.079, 12.424, -7.237], [-4.624, 9.771, -7.232], [-3.081, 7.098, -7.234], [-3.076, 12.427, -5.348], [0.004, 1.783, -5.357], [-1.53, 9.772, -5.354], [-4.619, 9.771, -5.345], [0.003, 7.105, -5.366], [-3.076, 7.098, -5.348], [1.532, 4.444, -5.354], [-1.538, 4.442, -5.367], [-1.538, 11.544, -4.713], [1.536, 0.891, -4.714], [0.0, 8.877, -4.717], [-3.074, 8.881, -4.722], [1.538, 6.219, -4.724], [-1.534, 6.216, -4.724], [3.076, 3.554, -4.724], [-0.003, 3.555, -4.72], [-1.538, 11.543, -2.832], [1.538, 0.888, -2.832], [0.0, 8.879, -2.832], [-3.076, 8.879, -2.832], [1.538, 6.215, -2.832], [-1.538, 6.215, -2.832], [3.076, 3.552, -2.832], [0.0, 3.552, -2.832], [0.0, 10.655, -2.209], [-3.076, 10.655, -2.209], [-3.076, 5.327, -2.209], [-1.538, 7.991, -2.209], [-1.538, 2.664, -2.209], [0.0, 5.327, -2.209], [0.0, 0.0, -2.209], [1.538, 2.664, -2.209], [0.0, 10.655, -0.315], [-3.076, 10.655, -0.315], [-3.076, 5.327, -0.315], [-1.538, 7.991, -0.315], [-1.538, 2.664, -0.315], [0.0, 5.327, -0.315], [0.0, 0.0, -0.315], [1.538, 2.664, -0.315], [-1.538, 11.543, 0.315], [1.538, 0.888, 0.315], [0.0, 8.879, 0.315], [-3.076, 8.879, 0.315], [1.538, 6.215, 0.315], [-1.538, 6.215, 0.315], [3.076, 3.552, 0.315], [0.0, 3.552, 0.315], [-1.538, 11.543, 2.203], [1.538, 0.888, 2.203], [0.0, 8.879, 2.203], [-3.076, 8.879, 2.203], [1.538, 6.215, 2.203], [-1.538, 6.215, 2.203], [3.076, 3.552, 2.203], [0.0, 3.552, 2.203], [-3.076, 12.431, 2.826], [0.0, 1.776, 2.826], [-1.538, 9.767, 2.826], [-4.614, 9.767, 2.826], [0.0, 7.103, 2.826], [-3.076, 7.103, 2.826], [1.538, 4.44, 2.826], [-1.538, 4.44, 2.826], [-3.077, 12.433, 4.726], [-0.005, 1.771, 4.718], [-1.534, 9.768, 4.705], [-4.606, 9.772, 4.717], [0.005, 7.096, 4.715], [-3.074, 7.107, 4.709], [1.536, 4.436, 4.728], [-1.544, 4.44, 4.718], [-1.529, 11.545, 5.339], [1.532, 0.89, 5.372], [-0.001, 8.872, 5.324], [-3.064, 8.881, 5.354], [1.545, 6.207, 5.38], [-1.541, 6.224, 5.352], [3.074, 3.556, 5.383], [-0.015, 3.542, 5.348], [0.005, 8.873, 7.19], [-1.515, 11.541, 7.213], [-0.036, 3.539, 7.222], [-1.546, 6.232, 7.232], [-3.059, 8.88, 7.24], [1.524, 0.886, 7.267], [3.075, 3.551, 7.283], [1.54, 6.202, 7.282], [-0.038, 5.325, 7.824], [-3.057, 10.66, 7.823], [-4.592, 7.97, 7.815], [-3.079, 5.329, 7.831], [1.519, 2.67, 7.865], [-1.543, 13.299, 7.905], [-1.514, 8.006, 7.908], [3.069, 5.313, 7.992], [0.027, 5.038, 9.656], [1.231, 3.059, 9.661], [-4.296, 7.697, 9.653], [-3.241, 5.651, 9.661], [-2.952, 10.92, 9.666], [-1.726, 12.954, 9.778], [-1.428, 8.029, 9.847], [-1.406, 2.677, 9.994], [-4.372, 9.618, 10.917], [0.206, 6.782, 11.148], [-1.772, 4.758, 11.202], [0.466, 1.531, 11.232], [-1.473, 9.979, 11.262], [2.688, 3.144, 11.418], [-1.857, 7.661, 12.81], [0.414, 4.064, 12.85], [0.561, 8.951, 12.893], [-3.672, 11.298, 12.989], [2.69, 5.407, 13.012], [-1.418, 12.601, 13.019], [0.44, 6.517, 14.182], [-1.569, 10.083, 14.241], [-1.851, 5.205, 14.222], [-3.88, 8.765, 14.31], [0.263, 1.699, 14.345], [2.558, 3.027, 14.379], [-1.697, 7.646, 15.703], [-3.734, 11.2, 15.792], [0.335, 4.135, 15.739], [0.617, 8.969, 15.742], [-1.43, 12.531, 15.815], [2.638, 5.475, 15.799], [-1.838, 5.234, 17.19], [-3.861, 8.75, 17.204], [0.226, 1.675, 17.206], [0.466, 6.56, 17.18], [-1.555, 10.082, 17.188], [2.532, 3.007, 17.214], [0.607, 8.987, 18.661], [-1.433, 12.529, 18.675], [2.648, 5.46, 18.667], [-1.701, 7.657, 18.72], [-3.74, 11.199, 18.706], [0.342, 4.121, 18.699]]}, "structure_relaxed_in_r2scan": {"lattice_angstrom": [[4.614, 2.664, 0.0], [-6.152, 10.655, 0.0], [0.497, -4.331, 35.562]], "species": ["Pt", "Pt", "Pt", "Pt", "Pt", "Pt", "Pt", "Pt", "Pt", "Zr", "Zr", "Zr", "Pt", "Pt", "Pt", "Pt", "Pt", "Pt", "Si", "Si", "Si", "Si", "Si", "Si", "Si", "Si", "C", "C", "C", "C", "C", "C", "C", "C", "Si", "Si", "Si", "Si", "Si", "Si", "Si", "Si", "C", "C", "C", "C", "C", "C", "C", "C", "Si", "Si", "Si", "Si", "Si", "Si", "Si", "Si", "C", "C", "C", "C", "C", "C", "C", "C", "Si", "Si", "Si", "Si", "Si", "Si", "Si", "Si", "C", "C", "C", "C", "C", "C", "C", "C", "Si", "Si", "Si", "Si", "Si", "Si", "Si", "Si", "C", "C", "C", "C", "C", "C", "C", "C", "Si", "Si", "Si", "Si", "Si", "Si", "Si", "Si", "C", "C", "C", "C", "C", "C", "C", "C", "Si", "Si", "Si", "Si", "Si", "Si", "Si", "Si", "C", "C", "C", "C", "C", "C", "C", "C", "Si", "Si", "Si", "Si", "Si", "Si", "Si", "Si", "C", "C", "C", "C", "C", "C", "C", "C", "Si", "Si", "Si", "Si", "Si", "Si", "Si", "Si", "Pt", "Pt", "Pt", "Pt", "Pt", "Pt", "Zr", "Zr", "Pt", "Zr", "Pt", "Pt", "Pt", "Pt", "Pt", "Pt", "Pt", "Pt", "Pt", "Pt", "Pt", "Zr", "Zr", "Zr", "Pt", "Pt", "Pt", "Pt", "Pt", "Pt", "Pt", "Pt", "Pt", "Zr", "Zr", "Zr"], "cartesian_positions_angstrom": [[-2.595, 4.692, -15.523], [-0.298, 6.001, -15.532], [-4.637, 8.235, -15.506], [1.755, 2.433, -15.522], [-0.524, 1.098, -15.492], [-2.362, 9.564, -15.456], [1.936, 4.918, -14.121], [-0.2, 8.43, -14.093], [-2.211, 11.99, -14.06], [-2.476, 7.09, -13.835], [-0.396, 3.57, -13.875], [-4.529, 10.683, -13.794], [1.742, 2.493, -12.708], [-0.234, 5.938, -12.692], [-4.619, 8.207, -12.695], [-2.672, 4.725, -12.663], [3.992, 3.765, -12.523], [-2.246, 9.562, -12.502], [-0.035, 5.368, -10.433], [-3.044, 5.308, -10.428], [-1.501, 2.603, -10.446], [-1.592, 8.091, -10.424], [-0.028, 0.062, -10.412], [-3.041, 10.58, -10.407], [1.543, 2.642, -10.406], [-4.598, 8.027, -10.384], [0.01, 8.885, -9.806], [-0.007, 3.563, -9.813], [-1.551, 11.572, -9.792], [1.554, 6.183, -9.789], [-4.594, 11.511, -9.784], [-1.563, 6.276, -9.776], [3.048, 3.54, -9.695], [-3.1, 8.875, -9.641], [0.002, 8.879, -7.892], [-0.008, 3.559, -7.903], [1.542, 6.205, -7.892], [-1.547, 11.555, -7.882], [-1.55, 6.242, -7.885], [-4.608, 11.528, -7.882], [3.063, 3.551, -7.84], [-3.085, 8.877, -7.81], [-1.542, 4.45, -7.267], [0.003, 7.105, -7.26], [0.003, 1.781, -7.258], [-1.532, 9.774, -7.243], [1.524, 4.441, -7.238], [-3.083, 12.426, -7.233], [-4.628, 9.77, -7.221], [-3.085, 7.098, -7.221], [-3.079, 12.428, -5.348], [0.002, 1.78, -5.36], [-1.533, 9.771, -5.351], [-4.622, 9.77, -5.342], [0.001, 7.104, -5.362], [-3.079, 7.098, -5.344], [1.53, 4.442, -5.352], [-1.539, 4.443, -5.366], [-1.541, 11.543, -4.709], [1.534, 0.891, -4.711], [-0.002, 8.877, -4.712], [-3.076, 8.881, -4.716], [1.538, 6.218, -4.72], [-1.536, 6.216, -4.718], [3.075, 3.554, -4.72], [-0.005, 3.553, -4.718], [-1.538, 11.543, -2.832], [1.538, 0.888, -2.832], [0.0, 8.879, -2.832], [-3.076, 8.879, -2.832], [1.538, 6.215, -2.832], [-1.538, 6.215, -2.832], [3.076, 3.552, -2.832], [0.0, 3.552, -2.832], [0.0, 10.655, -2.209], [-3.076, 10.655, -2.209], [-3.076, 5.327, -2.209], [-1.538, 7.991, -2.209], [-1.538, 2.664, -2.209], [0.0, 5.327, -2.209], [0.0, 0.0, -2.209], [1.538, 2.664, -2.209], [0.0, 10.655, -0.315], [-3.076, 10.655, -0.315], [-3.076, 5.327, -0.315], [-1.538, 7.991, -0.315], [-1.538, 2.664, -0.315], [0.0, 5.327, -0.315], [0.0, 0.0, -0.315], [1.538, 2.664, -0.315], [-1.538, 11.543, 0.315], [1.538, 0.888, 0.315], [0.0, 8.879, 0.315], [-3.076, 8.879, 0.315], [1.538, 6.215, 0.315], [-1.538, 6.215, 0.315], [3.076, 3.552, 0.315], [0.0, 3.552, 0.315], [-1.538, 11.543, 2.203], [1.538, 0.888, 2.203], [0.0, 8.879, 2.203], [-3.076, 8.879, 2.203], [1.538, 6.215, 2.203], [-1.538, 6.215, 2.203], [3.076, 3.552, 2.203], [0.0, 3.552, 2.203], [-3.076, 12.431, 2.826], [0.0, 1.776, 2.826], [-1.538, 9.767, 2.826], [-4.614, 9.767, 2.826], [0.0, 7.103, 2.826], [-3.076, 7.103, 2.826], [1.538, 4.44, 2.826], [-1.538, 4.44, 2.826], [-3.08, 12.431, 4.728], [-0.004, 1.768, 4.72], [-1.538, 9.766, 4.705], [-4.608, 9.768, 4.72], [0.006, 7.094, 4.711], [-3.071, 7.106, 4.708], [1.539, 4.436, 4.728], [-1.544, 4.441, 4.717], [-1.534, 11.542, 5.34], [1.531, 0.885, 5.375], [-0.001, 8.871, 5.313], [-3.063, 8.876, 5.358], [1.546, 6.207, 5.376], [-1.537, 6.225, 5.349], [3.076, 3.554, 5.384], [-0.014, 3.543, 5.343], [0.006, 8.871, 7.171], [-1.529, 11.538, 7.213], [-0.031, 3.547, 7.213], [-1.54, 6.232, 7.232], [-3.066, 8.873, 7.25], [1.518, 0.881, 7.274], [3.076, 3.553, 7.289], [1.546, 6.208, 7.279], [-0.029, 5.33, 7.823], [-3.067, 10.649, 7.839], [-4.608, 7.965, 7.8], [-3.075, 5.335, 7.816], [1.515, 2.672, 7.848], [-1.549, 13.29, 7.914], [-1.512, 8.001, 7.915], [3.073, 5.322, 7.989], [0.057, 5.04, 9.656], [1.222, 3.035, 9.644], [-4.368, 7.67, 9.634], [-3.231, 5.673, 9.648], [-2.962, 10.894, 9.683], [-1.724, 12.935, 9.794], [-1.139, 8.156, 9.807], [-1.354, 2.718, 9.992], [-4.367, 9.555, 10.936], [0.306, 6.766, 11.184], [-1.72, 4.841, 11.206], [0.516, 1.517, 11.239], [-1.517, 9.983, 11.319], [2.714, 3.211, 11.352], [-1.822, 7.63, 12.807], [0.406, 4.05, 12.878], [0.557, 8.966, 12.885], [-3.688, 11.323, 12.99], [2.644, 5.441, 12.978], [-1.43, 12.61, 13.01], [0.433, 6.542, 14.199], [-1.578, 10.089, 14.235], [-1.852, 5.211, 14.226], [-3.882, 8.767, 14.252], [0.23, 1.704, 14.321], [2.536, 3.041, 14.37], [-1.712, 7.654, 15.651], [-3.756, 11.206, 15.756], [0.323, 4.136, 15.707], [0.6, 8.984, 15.749], [-1.443, 12.532, 15.806], [2.628, 5.477, 15.804], [-1.853, 5.238, 17.168], [-3.872, 8.757, 17.169], [0.208, 1.68, 17.182], [0.448, 6.566, 17.147], [-1.568, 10.085, 17.153], [2.512, 3.014, 17.197], [0.594, 8.988, 18.628], [-1.448, 12.536, 18.641], [2.632, 5.469, 18.641], [-1.712, 7.655, 18.71], [-3.754, 11.209, 18.7], [0.324, 4.132, 18.7]]}}, {"contact_face": "(100)", "contact_strains_percent": [-2.7, -6.3], "area_angstrom2": 73.7, "formula": "C72Pt52Si82Zr15", "electron_barrier_eV": 1.01, "hole_barrier_eV": 2.13, "interface_energy_J_per_m2": 1.14, "rough_electron_barrier_at_the_opposite_face_eV": 1.87, "k_mesh": [6, 2, 1], "largest_force_eV_per_angstrom": 0.267, "relaxation_settled": false, "thickest_mixed_layer_angstrom": 0.2, "contact_atoms": 67, "contact_atoms_over_3.6_angstrom_from_the_semiconductors": 46, "structure_from_the_learned_potential": {"lattice_angstrom": [[4.614, 2.664, 0.0], [-9.227, 10.655, 0.0], [0.677, -4.278, 36.891]], "species": ["Zr", "Zr", "Zr", "Zr", "Zr", "Pt", "Pt", "Pt", "Pt", "Pt", "Si", "Pt", "Pt", "Pt", "Pt", "Pt", "Pt", "Pt", "Pt", "Pt", "Si", "Si", "Si", "Si", "Si", "Si", "Si", "Si", "Si", "C", "C", "C", "C", "C", "C", "C", "C", "C", "Si", "Si", "Si", "Si", "Si", "Si", "Si", "Si", "Si", "C", "C", "C", "C", "C", "C", "C", "C", "C", "Si", "Si", "Si", "Si", "Si", "Si", "Si", "Si", "Si", "C", "C", "C", "C", "C", "C", "C", "C", "C", "Si", "Si", "Si", "Si", "Si", "Si", "Si", "Si", "Si", "C", "C", "C", "C", "C", "C", "C", "C", "C", "Si", "Si", "Si", "Si", "Si", "Si", "Si", "Si", "Si", "C", "C", "C", "C", "C", "C", "C", "C", "C", "Si", "Si", "Si", "Si", "Si", "Si", "Si", "Si", "Si", "C", "C", "C", "C", "C", "C", "C", "C", "C", "Si", "Si", "Si", "Si", "Si", "Si", "Si", "Si", "Si", "C", "C", "C", "C", "C", "C", "C", "C", "C", "Si", "Si", "Si", "Si", "Si", "Si", "Si", "Si", "Si", "C", "C", "C", "C", "C", "C", "C", "C", "C", "Si", "Si", "Si", "Si", "Si", "Si", "Si", "Si", "Si", "Pt", "Pt", "Pt", "Pt", "Pt", "Pt", "Pt", "Pt", "Pt", "Pt", "Pt", "Pt", "Pt", "Zr", "Zr", "Zr", "Zr", "Zr", "Pt", "Pt", "Pt", "Pt", "Pt", "Pt", "Pt", "Pt", "Pt", "Pt", "Pt", "Pt", "Pt", "Pt", "Pt", "Zr", "Zr", "Zr", "Zr", "Zr", "Pt", "Pt", "Pt", "Pt", "Pt", "Pt", "Pt", "Pt", "Pt", "Pt"], "cartesian_positions_angstrom": [[-3.5, 8.711, -14.933], [0.299, 7.543, -14.949], [-6.989, 9.664, -14.696], [3.097, 2.716, -14.77], [-0.66, 3.796, -14.841], [-2.063, 6.303, -15.001], [-5.748, 7.249, -15.167], [0.761, 1.417, -15.067], [-4.736, 11.077, -15.16], [1.647, 5.13, -14.94], [-3.238, 6.742, -12.822], [-1.49, 8.291, -12.84], [-0.21, 5.594, -12.792], [-3.355, 10.581, -12.747], [-4.162, 13.285, -12.708], [1.293, 3.037, -12.754], [-1.23, 2.118, -12.74], [-6.054, 11.233, -12.692], [-2.685, 4.494, -12.675], [-5.084, 8.199, -12.687], [-1.534, 8.009, -10.455], [-6.166, 10.704, -10.403], [-1.52, 2.642, -10.438], [-4.586, 13.297, -10.395], [1.53, 2.683, -10.429], [-0.009, 5.344, -10.444], [-3.08, 10.662, -10.422], [-3.039, 5.295, -10.402], [-4.623, 8.031, -10.395], [-4.594, 6.217, -9.804], [3.083, 3.535, -9.775], [1.525, 0.922, -9.744], [-0.012, 3.571, -9.782], [-4.609, 11.538, -9.734], [-6.172, 8.913, -9.76], [1.548, 6.184, -9.766], [-1.536, 6.237, -9.778], [-3.065, 8.885, -9.767], [-4.608, 6.214, -7.897], [3.078, 3.547, -7.877], [1.531, 0.894, -7.862], [-4.614, 11.541, -7.859], [-0.003, 3.56, -7.883], [-1.533, 6.224, -7.885], [-3.071, 8.878, -7.877], [1.543, 6.209, -7.875], [-6.154, 8.886, -7.87], [0.007, 7.105, -7.256], [-6.148, 7.102, -7.265], [-3.074, 7.1, -7.26], [-7.691, 9.771, -7.244], [-6.154, 12.431, -7.242], [-0.008, 1.788, -7.251], [-1.538, 4.447, -7.255], [1.539, 4.437, -7.253], [-4.61, 9.764, -7.251], [0.001, 1.776, -5.355], [-7.687, 9.765, -5.353], [-6.148, 12.429, -5.35], [-6.15, 7.104, -5.365], [-4.614, 9.764, -5.359], [0.001, 7.107, -5.358], [-3.077, 7.107, -5.363], [1.543, 4.437, -5.356], [-1.535, 4.44, -5.359], [1.54, 0.886, -4.722], [-6.15, 8.877, -4.721], [-4.611, 11.539, -4.72], [-4.613, 6.219, -4.724], [-3.075, 8.881, -4.725], [-3.074, 3.553, -4.727], [-1.539, 6.217, -4.728], [3.079, 3.55, -4.722], [0.003, 3.552, -4.725], [1.538, 0.888, -2.832], [-6.152, 8.879, -2.832], [-4.614, 11.543, -2.832], [-4.614, 6.215, -2.832], [-3.076, 8.879, -2.832], [-3.076, 3.552, -2.832], [-1.538, 6.215, -2.832], [3.076, 3.552, -2.832], [0.0, 3.552, -2.832], [-6.152, 10.655, -2.209], [-4.614, 7.991, -2.209], [-3.076, 10.655, -2.209], [-3.076, 5.327, -2.209], [-1.538, 7.991, -2.209], [-1.538, 2.664, -2.209], [0.0, 5.327, -2.209], [0.0, 0.0, -2.209], [1.538, 2.664, -2.209], [-6.152, 10.655, -0.315], [-4.614, 7.991, -0.315], [-3.076, 10.655, -0.315], [-3.076, 5.327, -0.315], [-1.538, 7.991, -0.315], [-1.538, 2.664, -0.315], [0.0, 5.327, -0.315], [0.0, 0.0, -0.315], [1.538, 2.664, -0.315], [1.538, 0.888, 0.315], [-6.152, 8.879, 0.315], [-4.614, 11.543, 0.315], [-4.614, 6.215, 0.315], [-3.076, 8.879, 0.315], [-3.076, 3.552, 0.315], [-1.538, 6.215, 0.315], [3.076, 3.552, 0.315], [0.0, 3.552, 0.315], [1.538, 0.888, 2.203], [-6.152, 8.879, 2.203], [-4.614, 11.543, 2.203], [-4.614, 6.215, 2.203], [-3.076, 8.879, 2.203], [-3.076, 3.552, 2.203], [-1.538, 6.215, 2.203], [3.076, 3.552, 2.203], [0.0, 3.552, 2.203], [0.0, 1.776, 2.826], [-7.69, 9.767, 2.826], [-6.152, 12.431, 2.826], [-6.152, 7.103, 2.826], [-4.614, 9.767, 2.826], [0.0, 7.103, 2.826], [-3.076, 7.103, 2.826], [1.538, 4.44, 2.826], [-1.538, 4.44, 2.826], [0.003, 1.789, 4.723], [-7.696, 9.774, 4.708], [-6.157, 12.433, 4.712], [-6.149, 7.093, 4.709], [-4.617, 9.764, 4.706], [0.012, 7.096, 4.723], [-3.075, 7.094, 4.713], [1.539, 4.444, 4.726], [-1.534, 4.437, 4.726], [1.531, 0.897, 5.367], [-6.165, 8.871, 5.319], [-4.618, 11.543, 5.336], [-4.609, 6.202, 5.365], [-3.076, 8.871, 5.337], [-3.064, 3.55, 5.391], [-1.532, 6.213, 5.35], [3.08, 3.554, 5.346], [0.005, 3.563, 5.39], [-6.187, 8.86, 7.185], [3.089, 3.548, 7.219], [-1.531, 6.225, 7.225], [-4.633, 11.532, 7.21], [-3.091, 8.864, 7.213], [1.527, 0.9, 7.26], [-4.609, 6.198, 7.261], [0.018, 3.569, 7.298], [-3.05, 3.558, 7.298], [-4.644, 7.981, 7.802], [-6.175, 10.635, 7.803], [-4.613, 13.296, 7.874], [-1.552, 7.997, 7.876], [-3.108, 10.634, 7.838], [-1.506, 2.646, 7.902], [1.565, 2.681, 7.909], [0.008, 5.363, 7.914], [-3.047, 5.34, 7.916], [-4.857, 8.293, 9.62], [-5.994, 10.318, 9.628], [-3.407, 10.475, 9.686], [-1.437, 2.277, 9.757], [4.462, 2.692, 9.757], [1.871, 2.855, 9.785], [-1.576, 7.808, 9.763], [-0.264, 5.633, 9.773], [-2.734, 5.532, 9.79], [-6.065, 11.987, 11.174], [-3.448, 7.426, 11.173], [-1.726, 9.765, 11.124], [-7.746, 9.596, 11.154], [-1.342, 4.089, 11.232], [0.39, 1.812, 11.229], [1.33, 4.775, 11.276], [0.27, 7.434, 11.289], [-1.366, 1.987, 13.511], [-0.424, 5.66, 13.509], [-3.022, 10.614, 13.546], [-6.903, 11.436, 13.646], [-4.198, 6.755, 13.638], [-5.279, 9.256, 13.024], [-1.846, 8.034, 13.478], [-4.657, 12.897, 13.515], [1.008, 3.224, 13.578], [-2.764, 4.388, 13.588], [-0.878, 3.821, 15.612], [2.81, 2.737, 15.649], [-3.669, 8.655, 15.531], [0.025, 7.542, 15.628], [-7.337, 9.687, 15.689], [-2.275, 6.227, 15.616], [1.433, 5.136, 15.618], [-5.018, 10.994, 15.575], [-5.964, 7.307, 15.654], [0.487, 1.414, 15.647], [-0.423, 5.685, 17.693], [-1.337, 1.93, 17.726], [-3.202, 10.486, 17.72], [-4.11, 6.758, 17.688], [-6.879, 11.557, 17.759], [-2.732, 4.347, 17.721], [0.953, 3.282, 17.752], [-5.501, 9.148, 17.748], [-1.824, 8.118, 17.7], [-4.554, 12.847, 17.744], [-0.891, 3.797, 19.773], [2.812, 2.752, 19.872], [-3.641, 8.636, 19.778], [0.023, 7.556, 19.779], [-7.342, 9.686, 19.859], [-2.271, 6.22, 19.741], [1.419, 5.143, 19.79], [-5.045, 11.011, 19.856], [-5.956, 7.295, 19.807], [0.505, 1.411, 19.874]]}, "structure_relaxed_in_r2scan": {"lattice_angstrom": [[4.614, 2.664, 0.0], [-9.227, 10.655, 0.0], [0.764, -4.219, 36.84]], "species": ["Zr", "Zr", "Zr", "Zr", "Zr", "Pt", "Pt", "Pt", "Pt", "Pt", "Si", "Pt", "Pt", "Pt", "Pt", "Pt", "Pt", "Pt", "Pt", "Pt", "Si", "Si", "Si", "Si", "Si", "Si", "Si", "Si", "Si", "C", "C", "C", "C", "C", "C", "C", "C", "C", "Si", "Si", "Si", "Si", "Si", "Si", "Si", "Si", "Si", "C", "C", "C", "C", "C", "C", "C", "C", "C", "Si", "Si", "Si", "Si", "Si", "Si", "Si", "Si", "Si", "C", "C", "C", "C", "C", "C", "C", "C", "C", "Si", "Si", "Si", "Si", "Si", "Si", "Si", "Si", "Si", "C", "C", "C", "C", "C", "C", "C", "C", "C", "Si", "Si", "Si", "Si", "Si", "Si", "Si", "Si", "Si", "C", "C", "C", "C", "C", "C", "C", "C", "C", "Si", "Si", "Si", "Si", "Si", "Si", "Si", "Si", "Si", "C", "C", "C", "C", "C", "C", "C", "C", "C", "Si", "Si", "Si", "Si", "Si", "Si", "Si", "Si", "Si", "C", "C", "C", "C", "C", "C", "C", "C", "C", "Si", "Si", "Si", "Si", "Si", "Si", "Si", "Si", "Si", "C", "C", "C", "C", "C", "C", "C", "C", "C", "Si", "Si", "Si", "Si", "Si", "Si", "Si", "Si", "Si", "Pt", "Pt", "Pt", "Pt", "Pt", "Pt", "Pt", "Pt", "Pt", "Pt", "Pt", "Pt", "Pt", "Zr", "Zr", "Zr", "Zr", "Zr", "Pt", "Pt", "Pt", "Pt", "Pt", "Pt", "Pt", "Pt", "Pt", "Pt", "Pt", "Pt", "Pt", "Pt", "Pt", "Zr", "Zr", "Zr", "Zr", "Zr", "Pt", "Pt", "Pt", "Pt", "Pt", "Pt", "Pt", "Pt", "Pt", "Pt"], "cartesian_positions_angstrom": [[-3.546, 8.696, -14.943], [0.218, 7.612, -14.917], [-7.075, 9.695, -14.725], [2.983, 2.842, -14.788], [-0.688, 3.872, -14.784], [-2.112, 6.319, -15.023], [-5.827, 7.298, -15.108], [0.707, 1.457, -14.923], [-4.816, 11.123, -15.008], [1.6, 5.235, -14.932], [-3.239, 6.756, -12.808], [-1.513, 8.286, -12.805], [-0.266, 5.696, -12.769], [-3.211, 10.502, -12.782], [-4.465, 12.94, -12.77], [1.266, 3.307, -12.718], [-1.131, 2.143, -12.726], [-6.644, 11.391, -12.704], [-2.683, 4.527, -12.684], [-5.041, 8.257, -12.656], [-1.528, 8.002, -10.419], [-6.176, 10.7, -10.452], [-1.528, 2.637, -10.424], [-4.616, 13.308, -10.431], [1.517, 2.698, -10.424], [-0.014, 5.334, -10.429], [-3.083, 10.653, -10.423], [-3.036, 5.289, -10.387], [-4.613, 8.031, -10.365], [-4.586, 6.216, -9.788], [3.077, 3.535, -9.755], [1.51, 0.92, -9.777], [-0.022, 3.569, -9.754], [-4.621, 11.533, -9.774], [-6.173, 8.909, -9.775], [1.54, 6.179, -9.759], [-1.536, 6.231, -9.752], [-3.061, 8.883, -9.752], [-4.605, 6.219, -7.885], [3.074, 3.55, -7.873], [1.527, 0.899, -7.884], [-4.623, 11.539, -7.884], [-0.009, 3.561, -7.87], [-1.54, 6.229, -7.872], [-3.072, 8.89, -7.873], [1.539, 6.207, -7.867], [-6.165, 8.897, -7.881], [0.003, 7.108, -7.246], [-6.147, 7.114, -7.256], [-3.078, 7.115, -7.244], [-7.704, 9.776, -7.247], [-6.158, 12.432, -7.246], [-0.007, 1.784, -7.243], [-1.544, 4.451, -7.242], [1.535, 4.436, -7.236], [-4.618, 9.768, -7.246], [-0.002, 1.781, -5.353], [-7.696, 9.773, -5.354], [-6.153, 12.428, -5.355], [-6.151, 7.11, -5.361], [-4.618, 9.769, -5.356], [0.001, 7.109, -5.352], [-3.081, 7.108, -5.355], [1.54, 4.442, -5.348], [-1.539, 4.446, -5.351], [1.535, 0.893, -4.716], [-6.157, 8.883, -4.719], [-4.615, 11.543, -4.716], [-4.618, 6.221, -4.716], [-3.076, 8.885, -4.72], [-3.076, 3.557, -4.716], [-1.542, 6.225, -4.718], [3.077, 3.55, -4.716], [-0.0, 3.558, -4.716], [1.538, 0.888, -2.832], [-6.152, 8.879, -2.832], [-4.614, 11.543, -2.832], [-4.614, 6.215, -2.832], [-3.076, 8.879, -2.832], [-3.076, 3.552, -2.832], [-1.538, 6.215, -2.832], [3.076, 3.552, -2.832], [0.0, 3.552, -2.832], [-6.152, 10.655, -2.209], [-4.614, 7.991, -2.209], [-3.076, 10.655, -2.209], [-3.076, 5.327, -2.209], [-1.538, 7.991, -2.209], [-1.538, 2.664, -2.209], [0.0, 5.327, -2.209], [0.0, 0.0, -2.209], [1.538, 2.664, -2.209], [-6.152, 10.655, -0.315], [-4.614, 7.991, -0.315], [-3.076, 10.655, -0.315], [-3.076, 5.327, -0.315], [-1.538, 7.991, -0.315], [-1.538, 2.664, -0.315], [0.0, 5.327, -0.315], [0.0, 0.0, -0.315], [1.538, 2.664, -0.315], [1.538, 0.888, 0.315], [-6.152, 8.879, 0.315], [-4.614, 11.543, 0.315], [-4.614, 6.215, 0.315], [-3.076, 8.879, 0.315], [-3.076, 3.552, 0.315], [-1.538, 6.215, 0.315], [3.076, 3.552, 0.315], [0.0, 3.552, 0.315], [1.538, 0.888, 2.203], [-6.152, 8.879, 2.203], [-4.614, 11.543, 2.203], [-4.614, 6.215, 2.203], [-3.076, 8.879, 2.203], [-3.076, 3.552, 2.203], [-1.538, 6.215, 2.203], [3.076, 3.552, 2.203], [0.0, 3.552, 2.203], [0.0, 1.776, 2.826], [-7.69, 9.767, 2.826], [-6.152, 12.431, 2.826], [-6.152, 7.103, 2.826], [-4.614, 9.767, 2.826], [0.0, 7.103, 2.826], [-3.076, 7.103, 2.826], [1.538, 4.44, 2.826], [-1.538, 4.44, 2.826], [-0.003, 1.806, 4.726], [-7.693, 9.779, 4.707], [-6.166, 12.429, 4.713], [-6.149, 7.089, 4.708], [-4.624, 9.769, 4.705], [0.014, 7.106, 4.726], [-3.07, 7.098, 4.714], [1.55, 4.447, 4.732], [-1.537, 4.439, 4.732], [1.516, 0.902, 5.363], [-6.168, 8.864, 5.313], [-4.616, 11.551, 5.327], [-4.603, 6.21, 5.365], [-3.083, 8.878, 5.329], [-3.068, 3.552, 5.395], [-1.527, 6.217, 5.346], [3.088, 3.548, 5.344], [0.01, 3.581, 5.394], [-6.194, 8.858, 7.173], [3.087, 3.557, 7.22], [-1.53, 6.228, 7.222], [-4.636, 11.539, 7.196], [-3.09, 8.866, 7.198], [1.523, 0.914, 7.262], [-4.6, 6.198, 7.265], [0.028, 3.58, 7.311], [-3.038, 3.569, 7.311], [-4.644, 7.984, 7.771], [-6.18, 10.639, 7.771], [-4.616, 13.301, 7.852], [-1.553, 8.002, 7.856], [-3.125, 10.63, 7.837], [-1.49, 2.651, 7.907], [1.569, 2.695, 7.932], [0.013, 5.38, 7.907], [-3.035, 5.344, 7.934], [-4.889, 8.296, 9.578], [-6.029, 10.281, 9.577], [-3.436, 10.453, 9.694], [-1.379, 2.27, 9.76], [4.438, 2.688, 9.725], [1.898, 2.887, 9.838], [-1.608, 7.82, 9.727], [-0.259, 5.677, 9.763], [-2.701, 5.536, 9.84], [-5.98, 11.918, 11.136], [-3.447, 7.53, 11.138], [-1.719, 9.822, 11.129], [-7.724, 9.58, 11.139], [-1.081, 4.064, 11.266], [0.442, 1.708, 11.273], [1.435, 5.032, 11.277], [0.166, 7.543, 11.287], [-1.35, 2.068, 13.515], [-0.419, 5.781, 13.511], [-3.033, 10.685, 13.54], [-6.907, 11.599, 13.628], [-4.17, 6.844, 13.622], [-5.284, 9.364, 13.008], [-1.849, 8.147, 13.47], [-4.628, 12.975, 13.472], [1.006, 3.367, 13.474], [-2.724, 4.498, 13.476], [-0.863, 3.934, 15.583], [2.815, 2.856, 15.608], [-3.658, 8.752, 15.536], [0.038, 7.645, 15.605], [-7.318, 9.789, 15.654], [-2.267, 6.325, 15.6], [1.445, 5.263, 15.583], [-5.012, 11.1, 15.551], [-5.949, 7.415, 15.639], [0.498, 1.53, 15.613], [-0.414, 5.802, 17.687], [-1.326, 2.051, 17.694], [-3.187, 10.597, 17.723], [-4.106, 6.863, 17.705], [-6.864, 11.659, 17.733], [-2.723, 4.465, 17.686], [0.976, 3.388, 17.7], [-5.481, 9.257, 17.745], [-1.816, 8.226, 17.68], [-4.544, 12.964, 17.701], [-0.885, 3.913, 19.742], [2.835, 2.861, 19.815], [-3.623, 8.733, 19.801], [0.028, 7.672, 19.797], [-7.323, 9.793, 19.847], [-2.269, 6.327, 19.763], [1.425, 5.253, 19.749], [-5.011, 11.121, 19.853], [-5.942, 7.399, 19.839], [0.524, 1.531, 19.833]]}}], "notes_on_the_results": {"notes": ["the relaxation of cell 2 stopped before it had settled, so those values aren't a fully relaxed interface's", "the search could add or remove atoms at the chemical potentials given, as if from a reservoir, and the interface energy includes what that gained; had the two crystals been their only source, with pure elements left over, the same cells would give 2.19 J/m², or less if those elements reacted in turn"]}, "run_times": ["structure search with the learned potential PET-MAD, 3 runs (74 to 221 atoms): 256 to 1,081 s each on 16 vCPUs (AMD EPYC, Intel Xeon).", "r²SCAN relaxation in our DFT code, 2 runs (190 to 221 atoms): 385 to 2,789 s each on 16 vCPUs (AMD EPYC).", "r²SCAN single point in our DFT code (190 atoms): 382 s on 16 vCPUs (AMD EPYC).", "r²SCAN single point in our DFT code (221 atoms): 242 s on 16 vCPUs (AMD EPYC)."]}